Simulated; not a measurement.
{"formula": "NaGdRe4O16·4H2O", "space_group": "P-4n2", "property": "phonon spectrum", "method": {"name": "harmonic phonons by finite displacements in r²SCAN", "program": "The DFT code for the forces and phonopy 4.13 for the interpolation, with our own scripts for the force constants and sums", "known_error": "In our tests of r²SCAN on magnetic insulators, mostly with a U, the highest optical frequency at Γ, without any longitudinal shift, was typically 1% from the measured one and at worst 35% (17 crystals), and the entropy, which lacks the spins' part, up to 22% too low (4)."}, "notes": ["The force constants are from frozen waves at 6 distinct wavevectors, on a superlattice that is at least 11 Å across.", "The LO–TO splitting is from Born charges and ε∞ found by perturbation theory with PBEsol, on the crystal as relaxed in PBEsol, so the longitudinal modes and the highest frequency are less sure than the rest.", "The optical frequencies at Γ are without the shift of the longitudinal modes.", "The sums over the modes are given whether or not the crystal survives to each temperature, and leave out anharmonicity, thermal expansion and the spins' part.", "An instability between the calculated wavevectors could be missed, as could a weak one to a uniform strain.", "The Debye temperature is that of a Debye spectrum with the same mean frequency, and can lie far from the usual one, which rests on the sound waves.", "The dispersion's lines are in the reciprocal axes of the conventional cell, and run from Γ up to the wave that doubles the primitive cell. A point with * is interpolated, which is least sure for the lowest branches, and can make a real mode imaginary. At ζ = 0 the longitudinal modes have their shift for that direction. Only the lowest and the highest modes are listed, and … stands for the rest.", "The values leave out spin–orbit coupling.", "The remaining notes are on the crystal's structure and ground state.", "The gap in r²SCAN is typically 20 to 30% too narrow, by our tests.", "r²SCAN can choose the wrong magnetic order, or give one to a crystal that really has none."], "caution": "Some of these results are doubtful; see the notes after them.", "structure": {"cell": {"a": 12.476, "c": 5.731}, "sites": [["Na", "2a", 0, 0, 0], ["Gd", "2c", 0, 0.5, 0.25], ["Re", "8i", 0.0918, 0.2098, 0.4445], ["O", "8i", 0.0225, 0.141, 0.6562], ["O", "8i", 0.0511, 0.1699, 0.1696], ["O", "8i", 0.0591, 0.6463, 1.014], ["O", "8i", 0.0631, 0.3463, 0.4656], ["O", "8i", 0.1913, 0.7726, 0.5168], ["H", "8i", 0.0225, 0.7151, 0.0175], ["H", "8i", 0.1352, 0.6618, -0.0074]], "relaxed_in": "r²SCAN", "starting_structure": "a measured one from the Crystallography Open Database"}, "values": {"has_imaginary_modes": null, "highest_frequency_cm-1": 3626, "optical_frequencies_at_gamma_cm-1": [23, 24, 27, 27, 28, 33, 33, 42, 42, 49, 49, 49, 51, 56, 56, 56, 58, 58, 60, 60, 69, 73, 75, 75, 83, 83, 84, 90, 91, 91, 97, 104, 104, 106, 109, 117, 117, 121, 121, 123, 123, 127, 128, 130, 134, 134, 143, 143, 146, 146, 147, 155, 155, 162, 162, 162, 165, 168, 171, 178, 178, 182, 186, 189, 189, 212, 216, 217, 217, 222, 222, 228, 233, 295, 298, 301, 301, 309, 310, 310, 311, 312, 314, 314, 314, 316, 318, 320, 322, 323, 323, 327, 327, 329, 333, 335, 337, 338, 338, 339, 339, 342, 345, 346, 346, 348, 348, 351, 351, 354, 359, 360, 363, 364, 366, 366, 367, 370, 371, 373, 373, 455, 456, 464, 464, 471, 471, 472, 472, 525, 525, 527, 527, 625, 625, 630, 632, 667, 670, 676, 676, 731, 732, 732, 732, 890, 896, 896, 897, 910, 910, 923, 926, 928, 929, 929, 931, 931, 932, 939, 944, 944, 945, 947, 967, 967, 970, 976, 989, 1011, 1012, 1013, 1013, 1014, 1014, 1015, 1017, 1647, 1648, 1648, 1653, 1653, 1653, 1654, 1654, 3477, 3479, 3479, 3483, 3488, 3488, 3488, 3509, 3609, 3610, 3610, 3614, 3618, 3619, 3619, 3622], "highest_longitudinal_frequency_at_gamma_cm-1": 3626, "frequencies_at_zone_boundary_cm-1": {"X": [11, 11, 22, 22, 29, 29, 33, 33, 39, 39, 41, 41, 45, 45, 51, 51, 52, 52, 58, 58, 60, 60, 62, 62, 71, 71, 79, 79, 84, 84, 90, 90, 97, 97, 104, 104, 107, 107, 117, 117, 118, 118, 126, 126, 126, 126, 130, 130, 141, 141, 147, 147, 150, 150, 156, 156, 161, 161, 164, 164, 171, 171, 175, 175, 186, 186, 189, 189, 214, 214, 217, 217, 222, 222, 232, 232, 296, 296, 305, 305, 306, 306, 310, 310, 314, 314, 316, 316, 320, 320, 323, 323, 325, 325, 326, 326, 331, 331, 332, 332, 337, 337, 341, 341, 343, 343, 346, 346, 348, 348, 351, 351, 360, 360, 362, 362, 364, 364, 368, 368, 370, 370, 372, 372, 455, 455, 466, 466, 472, 472, 472, 472, 525, 525, 528, 528, 626, 626, 631, 631, 668, 668, 683, 683, 731, 731, 733, 733, 893, 893, 898, 898, 913, 913, 924, 924, 929, 929, 931, 931, 932, 932, 945, 945, 945, 945, 964, 964, 974, 974, 988, 988, 1012, 1012, 1014, 1014, 1014, 1014, 1017, 1017, 1648, 1648, 1652, 1652, 1653, 1653, 1654, 1654, 3478, 3478, 3482, 3482, 3489, 3489, 3507, 3507, 3610, 3610, 3616, 3616, 3617, 3617, 3623, 3623], "M": [14, 14, 18, 18, 28, 28, 38, 38, 39, 39, 44, 44, 44, 44, 53, 53, 54, 54, 56, 56, 58, 58, 64, 64, 73, 73, 76, 76, 82, 82, 86, 86, 99, 99, 104, 104, 109, 109, 113, 113, 118, 118, 126, 126, 127, 127, 131, 131, 142, 142, 149, 149, 150, 150, 156, 156, 160, 160, 167, 167, 167, 167, 179, 179, 181, 181, 191, 191, 214, 214, 217, 217, 222, 222, 232, 232, 297, 297, 301, 301, 309, 309, 310, 310, 313, 313, 317, 317, 323, 323, 325, 325, 325, 325, 325, 325, 327, 327, 332, 332, 338, 338, 342, 342, 344, 344, 346, 346, 346, 346, 348, 348, 361, 361, 363, 363, 365, 365, 367, 367, 370, 370, 371, 371, 455, 455, 464, 464, 471, 471, 472, 472, 525, 525, 527, 527, 625, 625, 630, 630, 668, 668, 681, 681, 732, 732, 733, 733, 894, 894, 896, 896, 911, 911, 925, 925, 929, 929, 929, 929, 939, 939, 945, 945, 945, 945, 963, 963, 975, 975, 987, 987, 1012, 1012, 1013, 1013, 1015, 1015, 1016, 1016, 1648, 1648, 1652, 1652, 1653, 1653, 1653, 1653, 3479, 3479, 3481, 3481, 3491, 3491, 3507, 3507, 3612, 3612, 3614, 3614, 3619, 3619, 3621, 3621], "R": [20, 20, 29, 29, 37, 37, 44, 44, 47, 47, 51, 51, 53, 53, 58, 58, 61, 61, 65, 65, 69, 69, 70, 70, 77, 77, 88, 88, 88, 88, 91, 91, 98, 98, 102, 102, 106, 106, 118, 118, 122, 122, 128, 128, 131, 131, 136, 136, 138, 138, 146, 146, 150, 150, 152, 152, 153, 153, 158, 158, 178, 178, 182, 182, 188, 188, 190, 190, 218, 218, 219, 219, 222, 222, 226, 226, 294, 294, 300, 300, 301, 301, 303, 303, 310, 310, 313, 313, 319, 319, 322, 322, 324, 324, 325, 325, 328, 328, 330, 330, 333, 333, 336, 336, 337, 337, 343, 343, 345, 345, 350, 350, 354, 354, 361, 361, 371, 371, 373, 373, 375, 375, 378, 378, 467, 467, 478, 478, 478, 478, 491, 491, 580, 580, 600, 600, 631, 631, 647, 647, 684, 684, 692, 692, 694, 694, 696, 696, 895, 895, 900, 900, 902, 902, 921, 921, 937, 937, 941, 941, 946, 946, 951, 951, 954, 954, 956, 956, 962, 962, 980, 980, 1011, 1011, 1013, 1013, 1013, 1013, 1015, 1015, 1648, 1648, 1649, 1649, 1650, 1650, 1654, 1654, 3481, 3481, 3482, 3482, 3484, 3484, 3489, 3489, 3610, 3610, 3612, 3612, 3613, 3613, 3616, 3616], "Z": [22, 22, 24, 24, 36, 36, 43, 43, 44, 44, 55, 55, 56, 56, 58, 58, 63, 63, 64, 64, 66, 66, 72, 72, 76, 76, 90, 90, 90, 90, 94, 94, 96, 96, 96, 96, 104, 104, 124, 124, 124, 124, 129, 129, 130, 130, 135, 135, 141, 141, 144, 144, 145, 145, 152, 152, 153, 153, 157, 157, 181, 181, 183, 183, 187, 187, 190, 190, 219, 219, 219, 219, 222, 222, 226, 226, 293, 293, 300, 300, 303, 303, 303, 303, 311, 311, 312, 312, 319, 319, 323, 323, 323, 323, 325, 325, 327, 327, 332, 332, 332, 332, 337, 337, 339, 339, 342, 342, 348, 348, 349, 349, 352, 352, 359, 359, 372, 372, 373, 373, 374, 374, 379, 379, 467, 467, 478, 478, 479, 479, 491, 491, 588, 588, 591, 591, 636, 636, 648, 648, 686, 686, 690, 690, 694, 694, 694, 694, 897, 897, 898, 898, 901, 901, 920, 920, 937, 937, 939, 939, 948, 948, 952, 952, 952, 952, 959, 959, 961, 961, 981, 981, 1011, 1011, 1012, 1012, 1013, 1013, 1015, 1015, 1648, 1648, 1648, 1648, 1650, 1650, 1654, 1654, 3482, 3482, 3482, 3482, 3483, 3483, 3489, 3489, 3612, 3612, 3613, 3613, 3613, 3613, 3614, 3614], "A": [34, 35, 35, 35, 35, 37, 43, 43, 45, 45, 47, 50, 52, 52, 52, 52, 61, 61, 61, 67, 68, 68, 69, 71, 76, 86, 86, 88, 88, 89, 89, 94, 94, 96, 100, 103, 108, 114, 114, 116, 121, 125, 125, 128, 129, 130, 135, 135, 139, 140, 144, 150, 150, 151, 151, 152, 154, 158, 158, 161, 173, 177, 182, 186, 186, 187, 192, 192, 217, 218, 218, 222, 222, 223, 225, 225, 295, 297, 299, 299, 301, 303, 303, 304, 311, 311, 311, 315, 318, 320, 321, 322, 323, 323, 325, 325, 327, 329, 329, 332, 332, 334, 335, 335, 337, 337, 340, 340, 344, 351, 352, 352, 355, 356, 356, 362, 370, 370, 372, 374, 375, 375, 378, 378, 465, 469, 474, 474, 482, 482, 488, 494, 573, 591, 591, 609, 627, 634, 634, 652, 687, 687, 689, 693, 694, 694, 694, 698, 894, 898, 898, 898, 904, 905, 922, 922, 936, 939, 940, 940, 944, 949, 949, 952, 955, 955, 959, 959, 960, 960, 977, 982, 1011, 1011, 1012, 1012, 1013, 1013, 1015, 1015, 1648, 1649, 1649, 1649, 1649, 1652, 1653, 1653, 3479, 3481, 3483, 3483, 3484, 3485, 3490, 3490, 3609, 3610, 3611, 3611, 3613, 3615, 3615, 3618]}, "dispersion_cm-1": {"(ζ, 0, 0)": {"ζ = 0": [0, 0, 0, 23, 24, 27, 27, 28, 33, 33, 42, 42, 49, 49, 50, 51, 55, "…", 3615, 3618, 3619, 3622, 3626], "ζ = 1/4*": [5, 12, 19, 22, 25, 26, 28, 32, 34, 35, 41, 43, 47, 48, 50, "…", 3616, 3618, 3619, 3622, 3625], "ζ = 1/2": [11, 11, 22, 22, 29, 29, 33, 33, 39, 39, 41, 41, 45, 45, 51, 51, 52, 52, 58, 58, 60, 60, 62, 62, 71, 71, 79, 79, 84, 84, "…", 3507, 3507, 3610, 3610, 3616, 3616, 3617, 3617, 3623, 3623]}, "(ζ, ζ, 0)": {"ζ = 0": [0, 0, 0, 23, 24, 27, 27, 28, 33, 33, 42, 42, 49, 49, 50, 51, 55, "…", 3615, 3618, 3619, 3622, 3626], "ζ = 1/4*": [5, 15, 18, 21, 26, 32, 32, 33, 34, 36, 41, 42, 44, 48, 50, "…", 3616, 3617, 3619, 3621, 3624], "ζ = 1/2": [14, 14, 18, 18, 28, 28, 38, 38, 39, 39, 44, 44, 44, 44, 53, 53, 54, 54, 56, 56, 58, 58, 64, 64, 73, 73, 76, 76, 82, 82, "…", 3507, 3507, 3613, 3613, 3614, 3614, 3619, 3619, 3621, 3621]}, "(0, 0, ζ)": {"ζ = 0": [0, 0, 0, 23, 24, 27, 27, 28, 33, 33, 42, 43, 49, 49, 49, 54, 55, 55, 56, 58, 58, 60, "…", 3613, 3614, 3618, 3619, 3619, 3622], "ζ = 1/4*": [8, 8, 25, 28, 28, 32, 32, 43, 43, 43, 46, 48, 52, 52, 57, 58, 59, 60, 61, 61, "…", 3613, 3613, 3615, 3616, 3616, 3619], "ζ = 1/2": [22, 22, 24, 24, 36, 36, 43, 43, 44, 44, 55, 55, 56, 56, 58, 58, 63, 63, 64, 64, 66, 66, 72, 72, 76, 76, 90, 90, 90, 90, "…", 3483, 3483, 3489, 3489, 3612, 3612, 3613, 3613, 3613, 3613, 3614, 3614]}}, "density_of_states": {"bin_width_cm-1": 200, "percent_of_modes": [33, 27, 6, 6, 12, 4, 0, 0, 4, 0, 0, 0, 0, 0, 0, 0, 0, 4, 4]}, "mean_frequency_cm-1": 684, "mean_frequency_by_element_cm-1": {"Na": 149, "Gd": 124, "Re": 193, "O": 446, "H": 1661}, "debye_temperature_of_the_mean_frequency_K": 1312, "widest_gap_cm-1": 1822, "branch_groups": [{"branches": 68, "range_cm-1": [0, 192], "kinetic_energy_percent": {"O": 55, "Re": 27}}, {"branches": 8, "range_cm-1": [212, 233], "kinetic_energy_percent": {"O": 84, "H": 12}}, {"branches": 48, "range_cm-1": [293, 379], "kinetic_energy_percent": {"O": 90}}, {"branches": 8, "range_cm-1": [455, 494], "kinetic_energy_percent": {"H": 91}}, {"branches": 4, "range_cm-1": [525, 610], "kinetic_energy_percent": {"H": 89, "O": 11}}, {"branches": 4, "range_cm-1": [625, 652], "kinetic_energy_percent": {"H": 91}}, {"branches": 8, "range_cm-1": [667, 733], "kinetic_energy_percent": {"H": 93}}, {"branches": 24, "range_cm-1": [890, 989], "kinetic_energy_percent": {"O": 88, "Re": 11}}, {"branches": 8, "range_cm-1": [1011, 1017], "kinetic_energy_percent": {"O": 99}}, {"branches": 8, "range_cm-1": [1647, 1655], "kinetic_energy_percent": {"H": 93}}, {"branches": 8, "range_cm-1": [3477, 3509], "kinetic_energy_percent": {"H": 95}}, {"branches": 8, "range_cm-1": [3609, 3626], "kinetic_energy_percent": {"H": 94}}], "zero_point_energy_meV_per_atom": 127.2, "vibrational_free_energy_meV_per_atom": {"50 K": 127, "100 K": 124, "200 K": 112, "298 K": 93, "600 K": 5, "1000 K": -160}, "vibrational_entropy_J_per_K_mol_atoms": {"50 K": 3.3, "100 K": 7.8, "200 K": 15.3, "298 K": 21.2, "600 K": 34.0, "1000 K": 44.9}, "isochoric_heat_capacity_J_per_K_mol_atoms": {"50 K": 4.6, "100 K": 8.5, "200 K": 13.4, "298 K": 16.2, "600 K": 20.2, "1000 K": 22.1}, "isochoric_specific_heat_at_298_K_J_per_g_K": 0.439, "mean_on_site_force_constant_N_per_m": {"Na": 33, "Gd": 224, "Re": 1272, "O": 365, "H": 270}, "rms_displacement_along_one_axis_at_298_K_Å": null, "rms_displacement_along_one_axis_at_0_K_Å": null, "rms_displacement_by_axis_at_298_K_Å": null}, "ground_state": {"method": "r²SCAN", "program": "dft", "energy_above_hull_meV_per_atom": 4, "magnetic_order": "ferromagnetic", "kind_of_order_is_decided_in_this_method": false}, "notes_on_the_results": {"notes": ["The mode of 11 cm⁻¹ at X is within the calculation's noise of zero, and so might be imaginary.", "The zone's boundary is listed only where a wave doubles the cell. The softest mode there has 56% of its kinetic energy on Re, 28% on O and 14% on Gd, and moves the atoms mostly along c. O moves furthest.", "A mode at Γ or on the zone's boundary is too soft, beside the calculation's noise, to be sure of its frequency or that it's real, so the displacements are unsettled and may be far off, and the sums at 50 to 200 K are less sure than the rest.", "The forces are those of its calculated ferromagnetic order at 0 K.", "The remaining notes are on the crystal's structure and ground state.", "The crystal's relaxation moved far from the starting structure.", "The magnetic order is undecided, since the lowest states are too close to rank with confidence."]}, "run_times": {"this_property": ["r²SCAN single point, 233 runs (spin-polarised): from 53 s (68 atoms, 16 k-points) to 6.3 min (136 atoms, 8 k-points) on 16 vCPUs, summing to 10 h.", "PBEsol single point (68 atoms, 12 k-points, spin-polarised): 91 s on 4 vCPUs (Intel Xeon).", "PBEsol single point (68 atoms, 63 k-points, spin-polarised): 87 s on 16 vCPUs (Intel Xeon).", "PBEsol relaxation (68 atoms, 12 k-points, spin-polarised, 7 steps): 42 s on 16 vCPUs (Intel Xeon).", "PBEsol single point with band energies, 2 runs (68 atoms, 63 k-points, spin-polarised): 1.7 min (bands at 11 k-points) and 3.3 min (bands at 35 k-points) on 16 vCPUs (Intel Xeon).", "PBEsol DFPT permittivity and Born charges with their ground state (68 atoms, 12 k-points, further k-points of its own for the field's response, spin-polarised): 84 s on 16 vCPUs (Intel Xeon).", "phonopy, phonon spectrum and thermal properties from given force constants (68 atoms): 10 s on 4 vCPUs (AMD EPYC).", "phonopy, phonon density of states from given force constants (68 atoms): 4 s on 4 vCPUs (AMD EPYC).", "phonopy, phonon dispersion from given force constants (68 atoms): 3 s on 4 vCPUs (AMD EPYC).", "Together these used 167 vCPU-hours."]}}